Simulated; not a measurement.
{"formula": "K2SiAs2", "space_group": "Ibam", "property": "band gap", "method": {"name": "HSE06, without phonons or spin–orbit coupling, but for the values that name the coupling", "program": "dft", "known_error": "In our tests on 150 semiconductors to which it gave 1 to 4 eV, HSE06 missed the measured gap by 0.3 eV on average, and was up to about 1 eV too narrow in ionic ones."}, "notes": ["HSE06's band edges were sought on its k-mesh, at points where the ground state's bands lie at or near their edges, and where its own levels pointed to a narrower gap. So a place that symmetry doesn't fix is usually taken from those bands, and is only rough.", "Coordinates of k are in the reciprocal axes of the conventional cell."], "structure": {"cell": {"a": 6.932, "b": 13.216, "c": 6.323}, "sites": [["K", "8j", 0.1629, 0.3563, 0], ["Si", "4a", 0, 0, 0.25], ["As", "8j", 0.1688, 0.101, 0]], "relaxed_in": "r²SCAN+rVV10", "starting_structure": "a calculated one from the Materials Project"}, "values": {"band_gap_eV": 1.72, "gap_type": "indirect", "valence_top_at": "zone-boundary point k = (0, 1, 0)", "conduction_bottom_at": "near k = (0, 1, 0.38)", "least_direct_gap_eV": 2.08, "least_direct_gap_at": "zone-boundary point k = (0, 1, 0)", "band_gap_with_spin_orbit_eV": 1.72}, "ground_state": {"method": "r²SCAN+rVV10", "program": "dft", "energy_above_hull_meV_per_atom": 0, "band_gap_eV": 1.3, "magnetic_order": "none"}, "notes_on_the_results": {"notes": ["Spin–orbit coupling doesn't change the gap in r²SCAN on this structure, and so is taken not to change HSE06's."]}, "run_times": {"this_property": ["HSE06 single point with band energies (10 atoms, 48 k-points, bands at 3 k-points): 27 s on 16 vCPUs (AMD EPYC).", "r²SCAN single point, 2 runs (10 atoms): 8 s (32 k-points) and 10 s (128 k-points) on 4 vCPUs (AMD EPYC).", "r²SCAN single point with band energies, 2 runs (10 atoms, 32 k-points): 8 s (bands at 11 k-points) and 14 s (bands at 61 k-points) on 4 vCPUs (AMD EPYC).", "r²SCAN+SOC single point with band energies (10 atoms, 32 k-points, with a search for the band edges over many further k-points): 12 s on 16 vCPUs (AMD EPYC).", "Together these used 13 vCPU-minutes.", "Of these, the runs added for a study of the band edges with spin–orbit coupling (methods run: r²SCAN, r²SCAN+SOC) used 5.9 vCPU-minutes.", "A calculation may also rest on runs that weren't added for it."]}}